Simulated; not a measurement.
{"formula": "Tl2PrNdS4", "space_group": "P2/m", "property": "Bader charges", "method": {"name": "r²SCAN+rVV10, with Bader's analysis of the density", "program": "our DFT code", "known_error": "In our tests on ten compounds of lanthanides with 4f in the core, our DFT code's charge on the lanthanide was 0.03 to 0.08 e higher than VASP's, and no other element's differed by more."}, "notes": ["A Bader charge is not an oxidation state: in a salt it's usually smaller, and in an alloy it also counts how the atoms share the space.", "Our own script averages the atoms' charges, and gives any maximum of the density on a bond between two like atoms of a non-metal or metalloid to those atoms.", "The values leave out spin–orbit coupling.", "The remaining notes are on the crystal's structure and ground state.", "Pr and Nd are calculated as trivalent, with their 4f electrons held in the core, so those moments and levels are left out. Their PAW files are pslibrary's, regenerated with an added f projector that was set by agreement with VASP.", "The gap in r²SCAN+rVV10 is typically 20 to 30% too narrow, by our tests.", "The ground state's values with spin–orbit coupling are our DFT code's without it, plus the changes that VASP finds in r²SCAN, since our DFT code can't add it with our PAW files that hold 4f electrons in the core."], "structure": {"cell": {"a": 7.212, "b": 4.164, "c": 7.804, "beta": 107.94}, "sites": [["Tl", "1a", 0, 0, 0], ["Tl", "1e", 0.5, 0.5, 0], ["Pr", "1f", 0, 0.5, 0.5], ["Nd", "1g", 0.5, 0, 0.5], ["S", "2m", 0.2382, 0, 0.7088], ["S", "2n", 0.2659, 0.5, 0.2921]], "relaxed_in": "r²SCAN+rVV10", "starting_structure": "a calculated one from the Alexandria database"}, "values": {"mean_charges_e": {"Tl": 0.61, "Pr": 1.95, "Nd": 1.94, "S": -1.28}, "mean_basin_volumes_Å3": {"Tl": 30.5, "Pr": 19.9, "Nd": 19.2, "S": 30.7}}, "ground_state": {"method": "r²SCAN+rVV10", "program": "our DFT code", "energy_above_hull_meV_per_atom": 0, "magnetic_order_without_4f_moments": "none"}, "run_times": {"this_property": ["Our DFT code, r²SCAN+rVV10 single point with Bader charges (8 atoms, 168 k-points): 29 s on 4 vCPUs (Intel Xeon)."]}}